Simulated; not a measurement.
{"step": "CHCHCHC* → CCHCHC* + H*", "face": "hexagonal MoSi₂(10-11)", "about": "Part of a network of reactions for the thermal atomic layer deposition of MoSi2 on itself. The slab was cut from the crystal at rev-vdW-DF2's lattice (a = 4.612, c = 6.600 Å), and is 6.8 Å thick, with its lowest 45% of atoms held and Si outermost. In rev-vdW-DF2 it had the lowest surface energy, by only 0.7%, of 24 endings of 6 low-index faces that aren't polar, each in its smallest cell, at chemical potentials midway between those of the film's equilibria with its two neighbouring solids. In rev-vdW-DF2's tests of this slab with Cl, CO and an adatom, a finer k-mesh than the energies' moved an energy of adsorption by up to 0.02 eV (1.5%), a wider cell (where the site was the same) by 0.02 eV (1.3%), and more held layers by 0.03 eV (2.0%), where the percentages are of those energies' mean size. The solid MoSi2 of a cycle's reactions is the usual form, against which this one's static energy is +0.028 eV an atom in rev-vdW-DF2. The film is taken to be this form of the crystal, though it may grow in another, or be amorphous.", "method": "Plane-wave PAW DFT in our DFT code. rev-vdW-DF2 made the structures and vibrations, from starts that learned potentials proposed, and r²SCAN+rVV10, optB88-vdW and RPBE are single points on those structures. optB88-vdW is close kin to rev-vdW-DF2, so their agreement shows little, and RPBE has no dispersion, so it binds large fragments too weakly. A star marks what is adsorbed. Each fragment is alone in its cell on a clean face, where a film that grows is crowded and rough. Energies are electronic, with no zero-point energy unless they say so. The slab is Mo18Si42, with its lowest 27 atoms held, in a cell of 1.07 nm² by 22.5 Å, with a dipole correction. Its k-mesh is 2×2 shifted for structures and 3×3 for energies, which are extrapolated from a Gaussian smearing of 0.2 eV. Each energy had a search for lower electronic states. rev-vdW-DF2's also tested for a magnet, and the other methods have spin only where it found one. Wavenumbers are with the slab held still, so by the reduced mass the stretch of a bond to one of its atoms is too low, by up to about half where that atom is much the lighter. Reactants and products are each at their lowest found, and apart, from runs that aren't among those timed here. Atoms count as bonded within 1.22 times the sum of their covalent radii plus 0.1 Å, and hollows of different stacking aren't told apart.", "search": "The learned potential PET-MAD began 18 scans and 40 guesses with the bonds half made, and refined the lowest, which it also tried at 24 other places. Another learned potential climbed from 32 copies of the lowest tops. DFT tried 3 of the lowest paths, and a lower one may exist. Moves between sites and conformers are taken to be faster than the step. One calculator jumped between all these structures, which is the likely cause of any warning on its trajectory's energy.", "known_errors": ["Against 15 barriers of small molecules on Ru, Rh, Ir and NiAl, derived from measurements (three are those of functionals that match molecular beams, one of them RPBE), the mean absolute error was 0.41 eV (46% of the mean size) in rev-vdW-DF2, 0.50 (55%) in r²SCAN+rVV10, 0.35 (39%) in optB88-vdW and 0.16 (18%) in RPBE. On average rev-vdW-DF2 put the 7 from the gas 0.56 eV (77%) too low, the 5 splittings on the surface 0.29 eV (31%) too low and the 3 recombinations 0.28 eV (22%) too high. In rev-vdW-DF2, 29 differences between them of over 0.2 eV (0.87 on average) were 58% off, and 86% had the right sign. So rev-vdW-DF2 missed our pass mark (0.2 eV and 25%, with differences under 50% off and 85% right in sign). RPBE met it. Trends between faces are barely tested. No measured case had a halogen, a precursor or a large ligand, or was on Mo or a silicide.", "A random 162 steps were searched again on PET-MAD alone, about three times as hard and from another seed. In rev-vdW-DF2 its top was over 0.1 eV lower (about 14% of a typical barrier) in 24, and that much higher in 11. Only 10 of the lower ones were converged saddles that lead to the products, and those were at most 0.5 eV lower.", "As a test of the program alone, VASP made r²SCAN+rVV10 single points on the same structures for 1099 steps of smaller fragments without spin. Its barriers differed from our DFT code's by a mean 0.004 eV (0.6% of their mean size), and by at most 0.03."], "outcome": "The top is a saddle that was converged on DFT's forces, with a negative curvature along its mode. DFT relaxations from its two sides gave the structures before and after it. Those could stop at 0.05 eV/Å, so either may be a shelf and no true minimum.", "top_above_the_reactants_eV": {"rev-vdW-DF2": 1.03, "r²SCAN+rVV10": 1.05, "optB88-vdW": 1.01, "RPBE": 1.17, "range": "0.16 eV, 15% of their mean size (0.04 eV without RPBE)"}, "reaction_energy_eV": {"rev-vdW-DF2": 0.12, "r²SCAN+rVV10": 0.11, "optB88-vdW": 0.04, "RPBE": 0.33, "range": "0.29 eV, 193% of their mean size (0.08 eV without RPBE)", "signs": "agree"}, "rates": {"about": "By transition-state theory, at kT/h over the highest in free energy of the top and the two sides, with no tunnelling, diffusion or count of equivalent paths. Where two fragments meet, a constant is per site, and is to be multiplied by both coverages. The adsorbate's atoms vibrate harmonically on a rigid slab, with imaginary modes and those under 50 cm⁻¹ raised to that, which understates the entropy of what is loosely bound.", "°C": [200, 300, 400], "forward": {"rev-vdW-DF2_zero_point_change_to_the_top_eV": -0.18, "rev-vdW-DF2_prefactor_over_the_top_at_300_°C_per_s": "2.1e+13", "log10_rate_constant_per_s": {"rev-vdW-DF2": [4.1, 5.8, 7.0], "r²SCAN+rVV10": [4.0, 5.7, 6.9], "optB88-vdW": [4.4, 6.0, 7.2], "RPBE": [2.7, 4.6, 6.0], "range": [1.7, 1.4, 1.2], "range_without_RPBE": [0.4, 0.3, 0.3]}}, "backward": {"rev-vdW-DF2_zero_point_change_to_the_top_eV": -0.07, "rev-vdW-DF2_prefactor_over_the_top_at_300_°C_per_s": "2.1e+13", "log10_rate_constant_per_s": {"rev-vdW-DF2": [4.3, 5.9, 7.1], "r²SCAN+rVV10": [4.1, 5.8, 7.0], "optB88-vdW": [3.7, 5.4, 6.7], "RPBE": [5.2, 6.7, 7.7], "range": [1.5, 1.3, 1.0], "range_without_RPBE": [0.6, 0.5, 0.4]}}}, "in_rev-vdW-DF2": {"apart": {"CHCHCHC*": "C to 1 Mo and 2 Si; C to 1 Mo (×2); C to 2 Si", "CCHCHC*": "C to 1 Mo and 2 Si (×2); C to 1 Mo", "H*": "H to 1 Mo and 1 Si"}, "along_the_path": {"before": {"eV_against_the_top_on_the_structures_mesh": -0.05, "parting_C6–H7_Å": 1.23, "bonded": "C to 1 Mo and 3 Si; C to 2 Mo and 1 Si; H to 1 Mo"}, "top": {"eV_against_the_top_on_the_structures_mesh": 0.0, "parting_C6–H7_Å": 1.44, "bonded": "C to 1 Mo and 3 Si; C to 2 Mo and 1 Si; H to 1 Mo"}, "after": {"eV_against_the_top_on_the_structures_mesh": -0.6, "parting_C6–H7_Å": 2.58, "bonded": "C to 1 Mo and 3 Si; C to 2 Mo and 1 Si; H to 1 Mo and 1 Si"}}, "at_the_top": {"bonds_to_the_slab_Å": {"C1–Si(s)": [1.96, 1.96, 2.1], "C1–Mo(s)": [2.44], "C6–Si(s)": [1.87], "C6–Mo(s)": [2.17, 2.37], "H7–Mo(s)": [1.83]}, "own_bonds_Å": {"C1–C2": 1.48, "C2–H3": 1.1, "C2–C4": 1.36, "C4–H5": 1.1, "C4–C6": 1.48}, "bader_charge_e": -2.84, "bader_charges_e": {"C1": -1.68, "C2": -0.02, "H3": 0.04, "C4": -0.01, "H5": 0.04, "C6": -1.12, "H7": -0.09}, "work_function_eV": {"clean": 5.07, "with_it": 4.59}, "d_band_centre_of_the_bonded_atoms_when_clean_eV": -0.19, "largest_move_of_a_slab_atom_Å": 1.09, "wavenumbers_cm-1": "789i 183 247 318 370 379 468 523 564 631 741 769 901 1024 1074 1155 1317 1499 1588 3032 3052", "structure_Å": "C1 0.00 0.00 0.16; C2 0.18 0.74 1.42; H3 0.18 0.19 2.37; C4 0.23 2.10 1.41; H5 0.25 2.66 2.35; C6 0.21 2.81 0.11; H7 -1.13 3.32 0.32; Mo(s) 0.29 1.59 -1.68; Si(s) 1.38 -0.72 -1.03; Si(s) -1.77 0.23 -0.65; Si(s) -0.68 -1.99 0.03; Mo(s) -1.01 4.41 -1.13; Si(s) 1.54 3.99 -0.46"}}, "notes_on_the_results": {"doubts": ["The top moves an atom of the slab by 1.09 Å, so it doesn't simply lie on the face as that was cut."]}, "run_times": ["a search for a fragment's poses with the learned potential PET-MAD (67 atoms): 369 s on 16 vCPUs (Intel Xeon).", "a search for a step's saddles with the learned potential PET-MAD (67 atoms): 1,080 s on 16 vCPUs (AMD EPYC).", "rev-vdW-DF2 search for a saddle and its ends in our DFT code, with the learned potential PET-MAD choosing the steps, 2 runs (67 atoms): 326 to 380 s each on 16 vCPUs (AMD EPYC, Intel Xeon).", "rev-vdW-DF2 relaxation of a slab in our DFT code (60 atoms): 35 s on 16 vCPUs (Intel Xeon).", "rev-vdW-DF2 single point on a slab in our DFT code, with a search for lower electronic states, 3 runs (60 to 67 atoms): 17 to 243 s each on 16 vCPUs (AMD EPYC, Intel Xeon).", "r²SCAN+rVV10 single point on a slab in our DFT code, with a search for lower electronic states, 2 runs (60 to 67 atoms): 61 to 89 s each on 16 vCPUs (AMD EPYC).", "optB88-vdW single point on a slab in our DFT code, with a search for lower electronic states, 2 runs (60 to 67 atoms): 70 to 101 s each on 16 vCPUs (Intel Xeon).", "RPBE single point on a slab in our DFT code, with a search for lower electronic states, 2 runs (60 to 67 atoms): 34 to 42 s each on 16 vCPUs (Intel Xeon).", "searches for saddles and their ends with a learned potential, and not DFT (67 atoms): 13 s on one shared H100.", "rev-vdW-DF2 force constants of an adsorbate by finite differences in our DFT code, 2 runs (67 atoms): 331 to 354 s each on 16 vCPUs (AMD EPYC, Intel Xeon)."]}